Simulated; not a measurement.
{"formula": "Sr3Ta2O2N4", "space_group": "I4/mmm", "property": "Bader charges", "method": {"name": "r²SCAN, with Bader's analysis of the density", "program": "our DFT code", "known_error": "In our tests on over 100 crystals, our DFT code's and VASP's mean charges of an element differed by 0.01 e in the median, and by about 0.3 e at most, in perchlorates, where our DFT code's match a calculation with all the electrons."}, "notes": ["A Bader charge is not an oxidation state: in a salt it's usually smaller, and in an alloy it also counts how the atoms share the space.", "Our own script averages the atoms' charges, and gives any maximum of the density on a bond between two like atoms of a non-metal or metalloid to those atoms.", "Electrons between the atoms, as in an electride, count as an atom's unless the density has a maximum there.", "The values leave out spin–orbit coupling."], "caution": "The crystal's structure or ground state is in some doubt; see the notes after the results.", "values": {"mean_charges_e": {"Sr": 1.53, "Ta": 2.53, "O": -1.36, "N": -1.73}, "mean_basin_volumes_Å3": {"Sr": 16.8, "Ta": 11.4, "O": 17.1, "N": 15.0}}, "structure": {"cell": {"a": 4.048, "c": 20.429}, "sites": [["Sr", "2a", 0, 0, 0], ["Sr", "4e", 0, 0, 0.1795], ["Ta", "4e", 0, 0, 0.3961], ["O", "4e", 0, 0, 0.3026], ["N", "8g", 0, 0.5, 0.088]], "relaxed_in": "r²SCAN", "starting_structure": "a calculated one from the Alexandria database"}, "ground_state": {"method": "r²SCAN", "program": "our DFT code", "energy_above_hull_meV_per_atom": 99, "magnetic_order": "none"}, "repeats": [{"of": "Bader's analysis", "report": ["The program critic2 divided VASP's r²SCAN density of our DFT code's structure among the atoms by Bader's method.", "Bader charges, in e, as each element's mean: Sr +1.52, Ta +2.46, O −1.34 and N −1.70."]}], "notes_on_the_results": {"notes": ["The remaining notes are on the crystal's structure and ground state.", "The ground state's bands, in r²SCAN, touch or overlap only slightly, and that functional can close a real gap."]}, "run_times": {"this_property": ["Our DFT code, r²SCAN single point with Bader charges (11 atoms, 576 k-points): 24 s on 4 vCPUs (Intel Xeon)."]}}